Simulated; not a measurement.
{"formula": "Ca6Co(CN2)2N3", "space_group": "P2_12_12", "property": "infrared spectrum", "method": {"name": "r²SCAN, from the harmonic vibrations at Γ and the Born charges, with those charges from Berry phases, and with the electronic permittivity in PBEsol+U (U = 3.32 eV on Co)", "program": "dft", "known_error": "In our tests of r²SCAN on 200 measured infrared and Raman lines of 41 crystals, half of the frequencies were within 1.6% and nine in ten within 7%, soft ones worst, but no intensity was compared with a measurement; none of those tests was on a magnet."}, "notes": ["By symmetry, the optical modes are 23A, seen in Raman spectra alone; and 22B1 + 24B2 + 24B3, seen in both Raman and infrared spectra.", "Only a few kinds of bond are examined in naming a mode's motion, so it may also stretch others.", "The lines are at their harmonic, transverse frequencies. Stability away from Γ wasn't calculated. Intensities are areas, averaged over directions and for a mole of the formula as it's written. A relative one has the largest as 100, and is null where symmetry forbids the line. Brackets give the direction of the field that is absorbed. Only the main shares of the kinetic energy are given.", "The remaining notes are on the crystal's structure and ground state.", "r²SCAN can choose the wrong magnetic order, or give one to a crystal that really has none."], "caution": "Some of these results are doubtful; see the notes after them.", "structure": {"cell": {"a": 9.373, "b": 13.94, "c": 3.589}, "sites": [["Ca", "4c", 0.0643, 0.3898, 0.4115], ["Ca", "4c", 0.1018, 0.8379, 0.0421], ["Ca", "4c", 0.2389, 0.5513, 0.9114], ["Co", "2a", 0, 0, 0.5593], ["C", "4c", 0.2112, 0.2175, 0.7186], ["N", "2b", 0, 0.5, 0.9116], ["N", "4c", 0.1136, 0.2571, 0.8879], ["N", "4c", 0.1725, 0.9408, 0.562], ["N", "4c", 0.1817, 0.6822, 0.4247]], "relaxed_in": "r²SCAN", "starting_structure": "a guess, made by putting other elements into another crystal's structure, and relaxing or resizing it with learned potentials"}, "values": {"infrared_active_lines": 70, "strongest_line_cm-1": 2035, "its_intensity_km_per_mol": 2777, "total_intensity_km_per_mol": 13052, "highest_polar_longitudinal_frequency_cm-1": 2093, "lines": [{"frequency_cm-1": 36, "symmetry": "A", "relative_intensity": null, "raman_active": true, "kinetic_energy": "Ca 62%, N 18%, Co 17%"}, {"frequency_cm-1": 68, "symmetry": "B2 (∥ b)", "relative_intensity": 0, "raman_active": true, "kinetic_energy": "Ca 62%, N 18%, Co 16%"}, {"frequency_cm-1": 93, "symmetry": "B2 (∥ b)", "relative_intensity": 0, "raman_active": true, "kinetic_energy": "Ca 68%, N 23%"}, {"frequency_cm-1": 96, "symmetry": "B1 (∥ c)", "relative_intensity": 3, "raman_active": true, "kinetic_energy": "Ca 54%, N 34%"}, {"frequency_cm-1": 96, "symmetry": "B3 (∥ a)", "relative_intensity": 0, "raman_active": true, "kinetic_energy": "Ca 74%, N 17%"}, {"frequency_cm-1": 101, "symmetry": "A", "relative_intensity": null, "raman_active": true, "kinetic_energy": "Ca 64%, N 25%"}, {"frequency_cm-1": 114, "symmetry": "B3 (∥ a)", "relative_intensity": 0, "raman_active": true, "kinetic_energy": "Ca 49%, N 30%"}, {"frequency_cm-1": 116, "symmetry": "B1 (∥ c)", "relative_intensity": 0, "raman_active": true, "kinetic_energy": "Ca 74%, N 19%"}, {"frequency_cm-1": 117, "symmetry": "B2 (∥ b)", "relative_intensity": 0, "raman_active": true, "kinetic_energy": "Ca 45%, N 40%"}, {"frequency_cm-1": 125, "symmetry": "B3 (∥ a)", "relative_intensity": 0, "raman_active": true, "kinetic_energy": "Ca 71%, N 27%"}, {"frequency_cm-1": 127, "symmetry": "A", "relative_intensity": null, "raman_active": true, "kinetic_energy": "Ca 76%"}, {"frequency_cm-1": 135, "symmetry": "A", "relative_intensity": null, "raman_active": true, "kinetic_energy": "Ca 67%, N 27%"}, {"frequency_cm-1": 144, "symmetry": "B2 (∥ b)", "relative_intensity": 0, "raman_active": true, "kinetic_energy": "Ca 51%, Co 23%, N 22%"}, {"frequency_cm-1": 144, "symmetry": "B3 (∥ a)", "relative_intensity": 2, "raman_active": true, "kinetic_energy": "Ca 42%, Co 25%, N 25%"}, {"frequency_cm-1": 145, "symmetry": "A", "relative_intensity": null, "raman_active": true, "kinetic_energy": "N 53%, Ca 25%, C 20%", "motion": "shifts CN₂ groups"}, {"frequency_cm-1": 147, "symmetry": "B1 (∥ c)", "relative_intensity": 6, "raman_active": true, "kinetic_energy": "Ca 73%"}, {"frequency_cm-1": 152, "symmetry": "B3 (∥ a)", "relative_intensity": 1, "raman_active": true, "kinetic_energy": "Ca 44%, N 28%, Co 19%"}, {"frequency_cm-1": 162, "symmetry": "B2 (∥ b)", "relative_intensity": 0, "raman_active": true, "kinetic_energy": "Ca 48%, N 39%"}, {"frequency_cm-1": 165, "symmetry": "B3 (∥ a)", "relative_intensity": 3, "raman_active": true, "kinetic_energy": "Ca 40%, Co 29%, N 26%"}, {"frequency_cm-1": 168, "symmetry": "A", "relative_intensity": null, "raman_active": true, "kinetic_energy": "Ca 74%, Co 19%"}, {"frequency_cm-1": 170, "symmetry": "B3 (∥ a)", "relative_intensity": 0, "raman_active": true, "kinetic_energy": "Ca 91%"}, {"frequency_cm-1": 171, "symmetry": "B2 (∥ b)", "relative_intensity": 2, "raman_active": true, "kinetic_energy": "Ca 88%"}, {"frequency_cm-1": 173, "symmetry": "B2 (∥ b)", "relative_intensity": 2, "raman_active": true, "kinetic_energy": "Ca 56%, Co 22%, N 19%"}, {"frequency_cm-1": 174, "symmetry": "B1 (∥ c)", "relative_intensity": 0, "raman_active": true, "kinetic_energy": "Ca 59%, Co 21%, N 15%"}, {"frequency_cm-1": 178, "symmetry": "B1 (∥ c)", "relative_intensity": 3, "raman_active": true, "kinetic_energy": "Ca 68%, N 26%"}, {"frequency_cm-1": 180, "symmetry": "B3 (∥ a)", "relative_intensity": 0, "raman_active": true, "kinetic_energy": "Ca 62%, N 25%"}, {"frequency_cm-1": 184, "symmetry": "B2 (∥ b)", "relative_intensity": 0, "raman_active": true, "kinetic_energy": "Ca 61%, N 20%"}, {"frequency_cm-1": 189, "symmetry": "A", "relative_intensity": null, "raman_active": true, "kinetic_energy": "Ca 44%, Co 26%, N 23%"}, {"frequency_cm-1": 191, "symmetry": "B1 (∥ c)", "relative_intensity": 1, "raman_active": true, "kinetic_energy": "Ca 64%, N 21%"}, {"frequency_cm-1": 194, "symmetry": "A", "relative_intensity": null, "raman_active": true, "kinetic_energy": "Ca 66%, N 27%"}, {"frequency_cm-1": 204, "symmetry": "B1 (∥ c)", "relative_intensity": 4, "raman_active": true, "kinetic_energy": "Ca 71%, N 17%"}, {"frequency_cm-1": 209, "symmetry": "B3 (∥ a)", "relative_intensity": 18, "raman_active": true, "kinetic_energy": "Ca 33%, Co 32%, N 26%"}, {"frequency_cm-1": 210, "symmetry": "B1 (∥ c)", "relative_intensity": 10, "raman_active": true, "kinetic_energy": "Ca 63%, Co 25%"}, {"frequency_cm-1": 210, "symmetry": "B2 (∥ b)", "relative_intensity": 9, "raman_active": true, "kinetic_energy": "Co 46%, Ca 37%"}, {"frequency_cm-1": 210, "symmetry": "A", "relative_intensity": null, "raman_active": true, "kinetic_energy": "Ca 79%, Co 15%"}, {"frequency_cm-1": 222, "symmetry": "B1 (∥ c)", "relative_intensity": 0, "raman_active": true, "kinetic_energy": "N 47%, Ca 43%"}, {"frequency_cm-1": 224, "symmetry": "A", "relative_intensity": null, "raman_active": true, "kinetic_energy": "Ca 46%, N 46%"}, {"frequency_cm-1": 231, "symmetry": "B3 (∥ a)", "relative_intensity": 11, "raman_active": true, "kinetic_energy": "N 47%, Ca 41%"}, {"frequency_cm-1": 235, "symmetry": "B2 (∥ b)", "relative_intensity": 13, "raman_active": true, "kinetic_energy": "N 53%, Ca 38%"}, {"frequency_cm-1": 237, "symmetry": "A", "relative_intensity": null, "raman_active": true, "kinetic_energy": "N 54%, Ca 38%"}, {"frequency_cm-1": 238, "symmetry": "B1 (∥ c)", "relative_intensity": 0, "raman_active": true, "kinetic_energy": "N 53%, Ca 35%"}, {"frequency_cm-1": 241, "symmetry": "B3 (∥ a)", "relative_intensity": 0, "raman_active": true, "kinetic_energy": "Ca 48%, N 46%"}, {"frequency_cm-1": 244, "symmetry": "B2 (∥ b)", "relative_intensity": 0, "raman_active": true, "kinetic_energy": "N 46%, Ca 45%"}, {"frequency_cm-1": 251, "symmetry": "B3 (∥ a)", "relative_intensity": 0, "raman_active": true, "kinetic_energy": "Ca 60%, N 27%"}, {"frequency_cm-1": 256, "symmetry": "A", "relative_intensity": null, "raman_active": true, "kinetic_energy": "N 71%, Ca 25%", "motion": "turns CN₂ groups"}, {"frequency_cm-1": 259, "symmetry": "B2 (∥ b)", "relative_intensity": 4, "raman_active": true, "kinetic_energy": "Ca 74%, N 19%"}, {"frequency_cm-1": 261, "symmetry": "B2 (∥ b)", "relative_intensity": 10, "raman_active": true, "kinetic_energy": "Ca 49%, N 42%"}, {"frequency_cm-1": 263, "symmetry": "B3 (∥ a)", "relative_intensity": 0, "raman_active": true, "kinetic_energy": "Ca 75%, N 22%"}, {"frequency_cm-1": 267, "symmetry": "B1 (∥ c)", "relative_intensity": 3, "raman_active": true, "kinetic_energy": "N 76%, Ca 22%", "motion": "turns CN₂ groups"}, {"frequency_cm-1": 272, "symmetry": "A", "relative_intensity": null, "raman_active": true, "kinetic_energy": "N 53%, Ca 38%"}, {"frequency_cm-1": 280, "symmetry": "B2 (∥ b)", "relative_intensity": 0, "raman_active": true, "kinetic_energy": "Ca 48%, N 47%"}, {"frequency_cm-1": 280, "symmetry": "B3 (∥ a)", "relative_intensity": 0, "raman_active": true, "kinetic_energy": "N 60%, Ca 36%"}, {"frequency_cm-1": 285, "symmetry": "B1 (∥ c)", "relative_intensity": 2, "raman_active": true, "kinetic_energy": "N 50%, Ca 46%"}, {"frequency_cm-1": 287, "symmetry": "B3 (∥ a)", "relative_intensity": 6, "raman_active": true, "kinetic_energy": "N 60%, Ca 30%"}, {"frequency_cm-1": 288, "symmetry": "B2 (∥ b)", "relative_intensity": 13, "raman_active": true, "kinetic_energy": "N 58%, Ca 34%"}, {"frequency_cm-1": 309, "symmetry": "A", "relative_intensity": null, "raman_active": true, "kinetic_energy": "Ca 57%, N 40%"}, {"frequency_cm-1": 310, "symmetry": "B1 (∥ c)", "relative_intensity": 26, "raman_active": true, "kinetic_energy": "N 61%, Ca 38%"}, {"frequency_cm-1": 312, "symmetry": "A", "relative_intensity": null, "raman_active": true, "kinetic_energy": "N 86%"}, {"frequency_cm-1": 312, "symmetry": "B3 (∥ a)", "relative_intensity": 2, "raman_active": true, "kinetic_energy": "N 86%"}, {"frequency_cm-1": 313, "symmetry": "B1 (∥ c)", "relative_intensity": 10, "raman_active": true, "kinetic_energy": "N 57%, Ca 42%"}, {"frequency_cm-1": 315, "symmetry": "B2 (∥ b)", "relative_intensity": 0, "raman_active": true, "kinetic_energy": "N 84%"}, {"frequency_cm-1": 318, "symmetry": "A", "relative_intensity": null, "raman_active": true, "kinetic_energy": "Ca 84%"}, {"frequency_cm-1": 356, "symmetry": "B1 (∥ c)", "relative_intensity": 8, "raman_active": true, "kinetic_energy": "N 65%, Ca 29%"}, {"frequency_cm-1": 363, "symmetry": "A", "relative_intensity": null, "raman_active": true, "kinetic_energy": "N 74%, Ca 23%"}, {"frequency_cm-1": 380, "symmetry": "B1 (∥ c)", "relative_intensity": 8, "raman_active": true, "kinetic_energy": "N 47%, Ca 42%"}, {"frequency_cm-1": 408, "symmetry": "B2 (∥ b)", "relative_intensity": 7, "raman_active": true, "kinetic_energy": "N 87%"}, {"frequency_cm-1": 409, "symmetry": "B3 (∥ a)", "relative_intensity": 28, "raman_active": true, "kinetic_energy": "N 90%"}, {"frequency_cm-1": 421, "symmetry": "B2 (∥ b)", "relative_intensity": 6, "raman_active": true, "kinetic_energy": "N 90%"}, {"frequency_cm-1": 432, "symmetry": "B3 (∥ a)", "relative_intensity": 38, "raman_active": true, "kinetic_energy": "N 87%"}, {"frequency_cm-1": 443, "symmetry": "A", "relative_intensity": null, "raman_active": true, "kinetic_energy": "N 85%"}, {"frequency_cm-1": 447, "symmetry": "B1 (∥ c)", "relative_intensity": 8, "raman_active": true, "kinetic_energy": "N 81%, Ca 18%"}, {"frequency_cm-1": 472, "symmetry": "B2 (∥ b)", "relative_intensity": 9, "raman_active": true, "kinetic_energy": "N 92%"}, {"frequency_cm-1": 498, "symmetry": "B3 (∥ a)", "relative_intensity": 7, "raman_active": true, "kinetic_energy": "N 85%"}, {"frequency_cm-1": 647, "symmetry": "A", "relative_intensity": null, "raman_active": true, "kinetic_energy": "N 90%", "motion": "stretches Co–N"}, {"frequency_cm-1": 652, "symmetry": "B2 (∥ b)", "relative_intensity": 6, "raman_active": true, "kinetic_energy": "N 52%, C 35%", "motion": "stretches Co–N"}, {"frequency_cm-1": 654, "symmetry": "B1 (∥ c)", "relative_intensity": 0, "raman_active": true, "kinetic_energy": "N 91%", "motion": "stretches Co–N"}, {"frequency_cm-1": 654, "symmetry": "B3 (∥ a)", "relative_intensity": 17, "raman_active": true, "kinetic_energy": "N 55%, C 28%", "motion": "stretches Co–N"}, {"frequency_cm-1": 655, "symmetry": "B1 (∥ c)", "relative_intensity": 2, "raman_active": true, "kinetic_energy": "C 66%, N 34%", "motion": "turns CN₂ groups"}, {"frequency_cm-1": 656, "symmetry": "A", "relative_intensity": null, "raman_active": true, "kinetic_energy": "C 72%, N 28%", "motion": "turns CN₂ groups"}, {"frequency_cm-1": 656, "symmetry": "B3 (∥ a)", "relative_intensity": 8, "raman_active": true, "kinetic_energy": "C 54%, N 40%"}, {"frequency_cm-1": 658, "symmetry": "B2 (∥ b)", "relative_intensity": 3, "raman_active": true, "kinetic_energy": "N 46%, C 43%"}, {"frequency_cm-1": 684, "symmetry": "B2 (∥ b)", "relative_intensity": 0, "raman_active": true, "kinetic_energy": "C 67%, N 30%"}, {"frequency_cm-1": 684, "symmetry": "B3 (∥ a)", "relative_intensity": 0, "raman_active": true, "kinetic_energy": "C 64%, N 32%"}, {"frequency_cm-1": 685, "symmetry": "A", "relative_intensity": null, "raman_active": true, "kinetic_energy": "C 65%, N 33%"}, {"frequency_cm-1": 686, "symmetry": "B1 (∥ c)", "relative_intensity": 0, "raman_active": true, "kinetic_energy": "C 71%, N 29%", "motion": "bends CN₂ groups"}, {"frequency_cm-1": 1297, "symmetry": "B2 (∥ b)", "relative_intensity": 0, "raman_active": true, "kinetic_energy": "N 100%", "motion": "stretches C–N symmetrically"}, {"frequency_cm-1": 1297, "symmetry": "B1 (∥ c)", "relative_intensity": 0, "raman_active": true, "kinetic_energy": "N 100%", "motion": "stretches C–N symmetrically"}, {"frequency_cm-1": 1298, "symmetry": "B3 (∥ a)", "relative_intensity": 0, "raman_active": true, "kinetic_energy": "N 100%", "motion": "stretches C–N symmetrically"}, {"frequency_cm-1": 1298, "symmetry": "A", "relative_intensity": null, "raman_active": true, "kinetic_energy": "N 100%", "motion": "stretches C–N symmetrically"}, {"frequency_cm-1": 2035, "symmetry": "B3 (∥ a)", "relative_intensity": 100, "raman_active": true, "kinetic_energy": "C 70%, N 30%", "motion": "stretches C–N antisymmetrically"}, {"frequency_cm-1": 2035, "symmetry": "A", "relative_intensity": null, "raman_active": true, "kinetic_energy": "C 70%, N 30%", "motion": "stretches C–N antisymmetrically"}, {"frequency_cm-1": 2073, "symmetry": "B2 (∥ b)", "relative_intensity": 25, "raman_active": true, "kinetic_energy": "C 69%, N 31%", "motion": "stretches C–N antisymmetrically"}, {"frequency_cm-1": 2088, "symmetry": "B1 (∥ c)", "relative_intensity": 23, "raman_active": true, "kinetic_energy": "C 69%, N 31%", "motion": "stretches C–N antisymmetrically"}]}, "ground_state": {"method": "r²SCAN", "program": "dft", "energy_above_hull_meV_per_atom": 0, "magnetic_order": "antiferromagnetic"}, "notes_on_the_results": {"notes": ["HSE06 gave no electronic permittivity. One of its runs stopped before its end. So PBEsol stood in for HSE06, with a U of 3.32 eV on Co. In our tests PBEsol+U's value was 8 to 34% above HSE06's in seven magnets, and 81% in one with a narrow gap, so it doesn't compare well with another crystal's in HSE06.", "The Born charges, as means over directions and each element's atoms, are 2.35 for Ca, −0.65 for Co, 1.05 for C and −2.22 for N. A line's dipole needn't follow from the mean Born charges, since their principal values run from 1.67 to 2.83 for Ca, from −2.24 to 1.89 for Co, from −0.26 to 3.51 for C and from −4.10 to −1.12 for N.", "The remaining notes are on the crystal's structure and ground state.", "Without a U, the gap in r²SCAN of a compound with moments on an open d shell can be several times too narrow."]}, "run_times": {"this_property": ["r²SCAN finite-difference Γ-point phonons with their ground state (64 atoms, 36 k-points, spin-polarised): 56 min on 16 vCPUs (AMD EPYC).", "r²SCAN single point with Berry-phase polarisation, 49 runs (64 atoms, 72 k-points, spin-polarised): 91 s to 15 min each on 16 vCPUs, summing to 5.0 h.", "HSE06 single point (64 atoms, 12 k-points, spin-polarised): 4.5 min on 16 vCPUs (AMD EPYC).", "HSE06 DFPT permittivity and Born charges with their ground state, unfinished (64 atoms, 12 k-points, spin-polarised): 20 h on 32 vCPUs (Intel Xeon).", "PBEsol+U single point, 3 runs (64 atoms, spin-polarised): from 20 s (12 k-points) to 2.3 min (48 k-points) on 16 vCPUs, summing to 3.0 min.", "PBEsol+U search for the lowest filling of the orbitals (64 atoms, 4 k-points, spin-polarised, light settings): 1.7 min on 16 vCPUs (AMD EPYC).", "PBEsol+U single point with band energies, 2 runs (64 atoms, 48 k-points, spin-polarised): 1.9 min (bands at 11 k-points) and 9.1 min (bands at 50 k-points) on 16 vCPUs (Intel Xeon).", "PBEsol+U DFPT permittivity and Born charges with their ground state (64 atoms, 16 k-points, further k-points of its own for the field's response, spin-polarised): 18 min on 16 vCPUs (Intel Xeon).", "Together these used 745 vCPU-hours."]}}